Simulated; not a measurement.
{"formula": "HgCdS2", "space_group": "P3m1", "property": "band gap under pressure", "method": {"name": "r²SCAN+rVV10, from cells of slightly less and more volume with the shape and atoms relaxed, at 0 K", "program": "dft", "known_error": "In our tests of r²SCAN on nine mostly stiff crystals without moments, the gap's dE/d ln V was on average 1.0 eV from the measured one and its dE/dP 7 meV per GPa, though a soft crystal's error per GPa can be many times that."}, "notes": ["The slopes leave out spin–orbit coupling, which can change them.", "The remaining notes are on the crystal's structure and ground state.", "Without spin–orbit coupling, a narrow gap in r²SCAN+rVV10 of a compound of Sb, Te, Hg or Tl can be too wide as well as too narrow."], "values": {"gap_slope_with_pressure_meV_per_GPa": 28.4, "gap_slope_with_log_volume_eV": -1.77, "least_direct_gap_slope_with_log_volume_eV": -1.77, "hydrostatic_bulk_modulus_GPa": 62.3}, "structure": {"cell": {"a": 4.159, "c": 6.765}, "sites": [["Hg", "1a", 0, 0, 0], ["Cd", "1b", "1/3", "2/3", 0.497], ["S", "1a", 0, 0, 0.378], ["S", "1b", "1/3", "2/3", 0.8727]], "relaxed_in": "r²SCAN+rVV10", "starting_structure": "a calculated one, made by putting other elements into a structure from the Materials Project or the Crystallography Open Database and relaxing it with the learned potential PET-OMat"}, "ground_state": {"method": "r²SCAN+rVV10", "program": "dft", "energy_above_hull_meV_per_atom": 25, "band_gap_eV": 0.55, "band_gap_with_spin_orbit_eV": 0.52, "magnetic_order": "none"}, "notes_on_the_results": {"notes": ["With 2% less and more volume (steps of 0.02 in ln V), and the shape and atoms relaxed, the pressure changes by +1.30 and −1.19 GPa, which is a bulk modulus of 62.3 GPa. Each 1% of volume changes a by 0.34% and c by 0.32%.", "The r²SCAN+rVV10 gap changes by +35 meV when squeezed and by −36 meV when stretched, so dE/d ln V is −1.77 eV and dE/dP is 28.4 meV per GPa.", "The gap stays direct, so the least direct gap has nearly the same slope."]}, "run_times": {"this_property": ["r²SCAN+rVV10 relaxation in a fixed cell, 5 runs (4 atoms, 450 k-points): from 11 s (1 step) to 22 s (4 steps) on 4 vCPUs (AMD EPYC), summing to 78 s.", "r²SCAN+rVV10 single point with band energies, 3 runs (4 atoms, 288 k-points, bands at 46 k-points): 10 s each on 4 vCPUs (AMD EPYC), summing to 30 s.", "Together these used 7.2 vCPU-minutes."]}}